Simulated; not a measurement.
{"formula": "InBF4", "space_group": "Pmn2_1", "property": "Bader charges", "method": {"name": "r²SCAN, with Bader's analysis of the density", "program": "our DFT code", "known_error": "In our tests on over 100 crystals, our DFT code's and VASP's mean charges of an element differed by 0.01 e in the median, and by about 0.3 e at most, in perchlorates, where our DFT code's match a calculation with all the electrons."}, "notes": ["A Bader charge is not an oxidation state: in a salt it's usually smaller, and in an alloy it also counts how the atoms share the space.", "Our own script averages the atoms' charges, and gives any maximum of the density on a bond between two like atoms of a non-metal or metalloid to those atoms.", "The remaining notes are on the crystal's structure and ground state.", "The gap of a halide in r²SCAN is typically 25 to 35% too narrow, by our tests."], "caution": "The crystal's structure or ground state is in some doubt; see the notes after the results.", "values": {"mean_charges_e": {"In": 0.98, "B": 2.52, "F": -0.87}, "mean_basin_volumes_Å3": {"In": 31.4, "B": 1.0, "F": 16.5}}, "structure": {"cell": {"a": 7.422, "b": 4.93, "c": 5.549}, "sites": [["In", "2a", 0, 0.2851, 0], ["B", "2a", 0, 0.7568, 0.5025], ["F", "2a", 0, 0.4744, 0.5361], ["F", "2a", 0, 0.8783, 0.7328], ["F", "4b", 0.1533, 0.8361, 0.3737]], "relaxed_in": "r²SCAN", "starting_structure": "a calculated one from the Alexandria database"}, "ground_state": {"method": "r²SCAN", "program": "our DFT code", "energy_above_hull_meV_per_atom": 16, "magnetic_order": "none"}, "notes_on_the_results": {"notes": ["The basins leave out 3% of the cell, where the density is under 0.001 electrons per bohr³.", "The remaining notes are on the crystal's structure and ground state.", "The crystal's relaxation moved far from the starting structure.", "The crystal lies 16 meV per atom above another structure of this formula, a measured one (COD 1511123) in space group Pnma."]}, "run_times": {"this_property": ["Our DFT code, r²SCAN single point with Bader charges (12 atoms, 200 k-points): 25 s on 4 vCPUs (AMD EPYC)."]}}